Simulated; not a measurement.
{"material": "amorphous SiO₂/largely crystalline HfO₂ with an oxide layer of 75% Ho and 25% Ti", "family": "dipole layers between amorphous silica and largely crystalline hafnia", "design": {"dopant": "Ti", "codopant": "Ho", "share": 75}, "added_cations_1e14_per_cm2": {"Ho": 5.44, "Ti": 1.81}, "method": "Learned potentials made this structure. NEP89 quenched the two films, and PET-MAD relaxed them, and then, with every mass set to 25 u, melted the middle of the stack at 5000 K, held it at 3200 K for 4.5 ps, cooled it to 1400 K in 9 ps and then to 100 K, and relaxed it. r²SCAN in our DFT code at 500 eV (PAW, Γ point, dipole correction) then relaxed it for up to 12 steps, towards 0.12 eV/Å. Atoms tagged 0 stayed where the potentials put them, and those tagged 2 moved as one body. The undoped stacks' and crystalline oxides' values were calculated beforehand in our DFT code, with the same PAW files. A threshold shift is the vacuum step of a blank, which is the same stack with a layer of HfO₂, less this stack's. The learned potential is poor for open 4f shells, so it melted Y in place of Ho, and only the DFT relaxation tells the two apart. There Ho is trivalent, with its 4f electrons held in the core, so their levels are left out of the gap.", "check_against_measurements": "This method missed its check: for six elements, differences between mean shifts were 0.32 V off, where 0.25 was allowed and predicting no change gives 0.44. That supports a large change's direction, and not its size. The other quantities are unchecked. No measured shift was compared for Ho. Measured with Ti alone, in other stacks: about +0.25 V for 1 nm of its oxide (Maeng et al., Applied Physics Letters 96, 082905, 2010).", "limits": "There is no silicon channel, gate metal or fixed charge, and the layer was put at the interface by hand. The potentials have no explicit long-range electrostatics. PET-MAD's energies favour large dipoles more than r²SCAN's do, so it probably exaggerates differences between layers. The slab's free faces can set its gap. The melt's height is fixed by an assumed volume for each oxide, which the added thickness mostly repeats.", "note": "This is one small glass. Its step scatters from glass to glass by 0.6 to 1.2 V, depending on the layer, so only the mean of many is a prediction. A state's shares are as our DFT code divides it among the atoms, and another division would give other shares.", "caution": "Some of these results are doubtful; see the notes after them.", "zero_of_the_shifts": "The blank only adds HfO₂ to HfO₂, which should shift nothing, yet its vacuum step lies 0.26 ± 0.05 V from that of the stack with no layer, for an unknown cause. So the zero of these shifts is unsure by about that much, and those from the blank were mostly more negative than the measured ones. This layer's mean shift is negative from the blank and positive from the stack with no layer, so the calculation doesn't show which way it moves a threshold.", "threshold_shift_of_all_cells_V": {"mean": -0.199, "standard_error": 0.074, "cells": 127, "mean_from_the_stack_with_no_layer": 0.061}, "r2SCAN": {"vacuum_step_hafnia_less_silica_eV": -0.162, "slab_gap_eV": 3.031, "highest_filled_state_shares": {"O": 0.95, "Si": 0.0, "Hf": 0.05, "Ho": 0.0, "Ti": 0.0}, "lowest_empty_state_shares": {"O": 0.21, "Si": 0.01, "Hf": 0.02, "Ho": 0.0, "Ti": 0.75}, "threshold_shift_V": -1.762, "largest_force_left_eV_per_angstrom": 0.053, "dopants": {"Ho": {"effective_coordination_number": 5.67, "oxygen_bond_angstrom": 2.251, "share_of_its_oxygens_on_Si": 0.15, "share_of_its_oxygens_on_Hf": 0.81}, "Ti": {"effective_coordination_number": 4.93, "oxygen_bond_angstrom": 1.909, "share_of_its_oxygens_on_Si": 0.45, "share_of_its_oxygens_on_Hf": 0.55}}, "Si_O_Si_bridges": 44, "oxygens_on_one_Si": 8, "O_O_bonds": 0}, "structure_from_the_learned_potentials": {"cell_angstrom": [10.5, 10.5, 29.0], "elements": "O O O O O Si O Si O O O O Si O Si O Si O Si O O O O Si O Si Si Si O Si O O O Si O Si Si O Si Si O O Si O O Si O Si O O O O O O O Si Si O O O O Si O O O O O O Si O O Si O O O O Hf O Hf Hf Hf Hf O O O O O O O Hf O O O O O O Hf O Hf Hf O O O O O O Hf O O O O Hf O Hf O O O Hf O Hf O O O O Hf O O O O O Hf Hf Hf O O Hf Hf O O Hf O Hf Hf Hf Ho O O O Ti Ho O O O O Ti O O O Ho Ho Ho O Ho O O", "tags": "111010001010100110011111111010010001111111010010001100111010000001000010112111222221212221211121221211112122112121212222221122122212111112112112111111111111111111111", "positions_angstrom": [[4.387, 1.575, 10.521], [2.654, 7.676, 9.823], [9.341, 7.556, 11.926], [7.817, 4.798, 7.944], [0.99, 2.184, 13.299], [1.522, 1.25, 6.193], [5.402, 3.393, 7.687], [4.64, 0.647, 6.324], [5.915, 10.39, 12.65], [2.52, 8.545, 5.373], [4.154, 4.598, 9.733], [1.077, 5.396, 6.674], [4.498, 0.378, 9.422], [9.558, 6.74, 7.905], [8.636, 4.002, 6.788], [9.656, 0.985, 9.521], [3.007, 7.551, 11.38], [3.071, 0.876, 6.079], [10.462, 2.067, 8.547], [4.081, 8.609, 11.931], [1.592, 7.534, 12.169], [7.792, 6.845, 9.822], [5.639, 2.581, 12.803], [0.021, 3.477, 13.411], [0.244, 9.71, 11.453], [0.302, 4.255, 10.519], [5.544, 9.284, 11.606], [1.106, 8.886, 6.091], [10.15, 3.982, 11.941], [4.436, 5.568, 5.692], [0.708, 10.421, 5.63], [0.707, 2.958, 9.678], [4.964, 9.688, 5.691], [10.241, 6.297, 6.486], [1.336, 2.779, 5.588], [8.97, 1.223, 13.847], [3.19, 4.754, 11.004], [9.001, 0.912, 12.222], [4.268, 2.165, 12.06], [9.456, 0.098, 10.89], [3.717, 6.106, 11.797], [9.64, 5.04, 9.792], [2.011, 4.146, 6.22], [8.352, 9.463, 10.468], [1.316, 8.785, 7.717], [4.153, 4.334, 8.172], [2.175, 0.131, 15.739], [5.995, 3.208, 6.163], [0.04, 7.7, 5.708], [4.352, 5.691, 7.313], [1.669, 5.116, 10.639], [0.318, 8.411, 14.016], [7.597, 3.036, 6.057], [9.241, 5.176, 5.818], [3.012, 10.206, 9.293], [0.178, 8.387, 12.417], [8.066, 7.95, 10.978], [9.753, 3.099, 7.529], [6.597, 7.991, 11.747], [5.626, 4.54, 5.298], [3.855, 8.33, 7.612], [4.02, 8.399, 5.982], [4.667, 7.1, 5.246], [5.421, 1.825, 5.559], [1.115, 1.322, 7.738], [5.506, 9.771, 10.063], [2.792, 3.655, 7.573], [5.012, 0.698, 7.909], [2.661, 8.774, 8.634], [3.067, 4.83, 5.178], [3.288, 3.466, 11.918], [8.626, 5.834, 8.874], [7.12, 0.151, 17.808], [1.796, 2.916, 19.54], [2.173, 2.029, 23.821], [9.19, 5.564, 20.271], [4.047, 9.582, 19.712], [5.839, 8.44, 19.795], [7.423, 8.426, 23.394], [2.171, 5.84, 22.298], [0.422, 8.427, 23.396], [0.423, 3.176, 23.396], [7.423, 6.953, 22.006], [7.28, 7.599, 14.557], [0.422, 9.678, 21.811], [2.195, 0.038, 20.031], [0.423, 1.705, 22.006], [5.674, 7.281, 23.82], [0.423, 4.428, 21.813], [4.649, 4.042, 16.259], [9.17, 9.72, 23.767], [9.35, 5.242, 15.935], [2.259, 5.558, 20.023], [6.196, 7.928, 16.931], [9.172, 2.029, 23.819], [6.05, 5.327, 15.432], [3.923, 8.426, 23.397], [7.422, 1.703, 22.005], [2.288, 1.864, 14.703], [5.672, 5.84, 22.298], [5.714, 5.571, 20.182], [7.271, 5.724, 18.041], [4.185, 5.438, 17.883], [8.865, 8.489, 19.318], [2.172, 7.279, 23.822], [9.132, 0.388, 20.236], [5.671, 0.59, 22.295], [9.172, 7.279, 23.821], [5.552, 0.487, 20.081], [0.339, 10.306, 17.828], [3.92, 4.426, 21.815], [0.104, 9.422, 19.66], [7.422, 9.677, 21.81], [2.125, 6.525, 18.19], [3.92, 9.676, 21.812], [6.094, 3.074, 19.076], [2.17, 9.721, 23.77], [2.172, 0.591, 22.296], [0.423, 6.954, 22.007], [9.172, 0.591, 22.295], [5.672, 2.03, 23.82], [5.672, 4.472, 23.772], [1.074, 2.694, 16.298], [1.712, 7.979, 16.375], [7.422, 3.175, 23.396], [3.922, 1.704, 22.007], [9.778, 0.244, 14.849], [3.922, 6.952, 22.01], [7.42, 4.427, 21.813], [2.169, 4.471, 23.773], [5.589, 6.87, 18.558], [9.173, 5.84, 22.297], [7.497, 9.798, 19.666], [7.478, 0.909, 14.413], [5.786, 2.36, 16.059], [7.588, 4.438, 19.63], [0.237, 4.183, 19.754], [9.172, 4.469, 23.769], [4.029, 0.119, 17.953], [5.61, 1.525, 17.934], [5.673, 9.721, 23.769], [0.259, 9.376, 16.028], [7.852, 6.48, 16.198], [3.922, 3.175, 23.397], [1.829, 6.704, 14.535], [3.729, 7.965, 18.373], [3.476, 3.451, 14.858], [1.135, 7.856, 19.178], [0.505, 4.463, 16.299], [1.992, 1.36, 18.072], [5.26, 10.296, 15.281], [9.113, 3.224, 19.203], [9.111, 8.249, 16.387], [3.853, 7.427, 14.62], [5.693, 1.145, 14.104], [2.099, 5.427, 16.272], [0.474, 5.182, 18.044], [3.833, 2.731, 17.729], [7.367, 9.553, 15.836], [5.612, 6.642, 13.764], [3.884, 3.992, 19.632], [3.636, 1.192, 13.23], [3.796, 9.005, 16.263], [0.711, 4.681, 14.232], [9.186, 2.821, 14.072]]}, "structure_after_r2SCAN": {"cell_angstrom": [10.5, 10.5, 29.0], "elements": "O O O O O Si O Si O O O O Si O Si O Si O Si O O O O Si O Si Si Si O Si O O O Si O Si Si O Si Si O O Si O O Si O Si O O O O O O O Si Si O O O O Si O O O O O O Si O O Si O O O O Hf O Hf Hf Hf Hf O O O O O O O Hf O O O O O O Hf O Hf Hf O O O O O O Hf O O O O Hf O Hf O O O Hf O Hf O O O O Hf O O O O O Hf Hf Hf O O Hf Hf O O Hf O Hf Hf Hf Ho O O O Ti Ho O O O O Ti O O O Ho Ho Ho O Ho O O", "tags": "111010001010100110011111111010010001111111010010001100111010000001000010112111222221212221211121221211112122112121212222221122122212111112112112111111111111111111111", "positions_angstrom": [[4.365, 1.576, 10.504], [2.647, 7.659, 9.799], [9.285, 7.53, 11.824], [7.817, 4.798, 7.944], [0.914, 2.155, 13.185], [1.522, 1.25, 6.193], [5.402, 3.393, 7.687], [4.64, 0.647, 6.324], [5.857, 10.39, 12.629], [2.52, 8.545, 5.373], [4.12, 4.599, 9.729], [1.077, 5.396, 6.674], [4.48, 0.371, 9.419], [9.558, 6.74, 7.905], [8.636, 4.002, 6.788], [9.624, 0.999, 9.498], [2.968, 7.551, 11.367], [3.071, 0.876, 6.079], [10.462, 2.067, 8.547], [4.026, 8.613, 11.922], [1.532, 7.534, 12.106], [7.732, 6.822, 9.774], [5.613, 2.54, 12.803], [-0.109, 3.402, 13.324], [0.165, 9.712, 11.419], [0.27, 4.226, 10.513], [5.501, 9.28, 11.604], [1.106, 8.886, 6.091], [9.997, 3.884, 11.852], [4.436, 5.568, 5.692], [0.708, 10.421, 5.63], [0.727, 2.957, 9.656], [4.964, 9.688, 5.691], [10.241, 6.297, 6.486], [1.336, 2.779, 5.588], [8.829, 1.152, 13.784], [3.164, 4.739, 11.011], [8.843, 0.873, 12.153], [4.247, 2.135, 12.056], [9.375, 0.085, 10.843], [3.685, 6.107, 11.778], [9.67, 5.061, 9.756], [2.011, 4.146, 6.22], [8.299, 9.442, 10.371], [1.316, 8.785, 7.717], [4.153, 4.334, 8.172], [2.033, 0.073, 15.654], [5.995, 3.208, 6.163], [0.04, 7.7, 5.708], [4.352, 5.691, 7.313], [1.628, 5.085, 10.708], [0.186, 8.328, 13.935], [7.597, 3.036, 6.057], [9.241, 5.176, 5.818], [2.988, 10.216, 9.274], [0.104, 8.363, 12.339], [7.992, 7.945, 10.916], [9.753, 3.099, 7.529], [6.542, 7.978, 11.696], [5.626, 4.54, 5.298], [3.855, 8.33, 7.612], [4.02, 8.399, 5.982], [4.667, 7.1, 5.246], [5.421, 1.825, 5.559], [1.115, 1.322, 7.738], [5.46, 9.743, 10.045], [2.792, 3.655, 7.573], [5.012, 0.698, 7.909], [2.661, 8.774, 8.634], [3.067, 4.83, 5.178], [3.298, 3.459, 11.917], [8.626, 5.834, 8.874], [6.878, 0.03, 17.682], [1.564, 2.831, 19.367], [1.895, 1.916, 23.671], [8.925, 5.455, 20.114], [3.774, 9.457, 19.577], [5.571, 8.331, 19.668], [7.145, 8.313, 23.244], [1.893, 5.727, 22.149], [0.144, 8.314, 23.246], [0.145, 3.063, 23.246], [7.145, 6.84, 21.856], [7.06, 7.529, 14.47], [0.144, 9.565, 21.662], [1.932, -0.046, 19.881], [0.145, 1.592, 21.856], [5.395, 7.168, 23.67], [0.145, 4.315, 21.663], [4.507, 3.943, 16.179], [8.892, 9.607, 23.617], [9.119, 5.155, 15.793], [2.008, 5.466, 19.879], [5.965, 7.852, 16.828], [8.893, 1.916, 23.67], [5.882, 5.232, 15.322], [3.645, 8.313, 23.247], [7.143, 1.591, 21.856], [2.149, 1.818, 14.64], [5.394, 5.727, 22.148], [5.432, 5.462, 20.034], [7.02, 5.624, 17.91], [3.948, 5.314, 17.74], [8.637, 8.387, 19.151], [1.894, 7.167, 23.672], [8.85, 0.279, 20.082], [5.393, 0.478, 22.146], [8.894, 7.166, 23.671], [5.278, 0.389, 19.918], [0.118, 10.258, 17.694], [3.642, 4.313, 21.665], [-0.141, 9.362, 19.517], [7.144, 9.564, 21.66], [1.862, 6.434, 18.071], [3.642, 9.563, 21.663], [5.828, 2.99, 18.922], [1.892, 9.608, 23.62], [1.893, 0.478, 22.147], [0.144, 6.841, 21.857], [8.894, 0.478, 22.145], [5.394, 1.917, 23.671], [5.393, 4.359, 23.622], [0.899, 2.624, 16.167], [1.531, 7.92, 16.241], [7.144, 3.063, 23.246], [3.644, 1.591, 21.857], [9.742, 0.192, 14.689], [3.644, 6.84, 21.86], [7.142, 4.314, 21.663], [1.891, 4.358, 23.623], [5.332, 6.762, 18.428], [8.894, 5.727, 22.147], [7.25, 9.652, 19.528], [7.383, 0.815, 14.438], [5.593, 2.221, 15.916], [7.329, 4.337, 19.505], [-0.033, 4.06, 19.612], [8.894, 4.356, 23.62], [3.782, -0.009, 17.829], [5.365, 1.374, 17.876], [5.395, 9.609, 23.619], [0.075, 9.303, 15.918], [7.656, 6.406, 16.103], [3.644, 3.062, 23.247], [1.654, 6.635, 14.449], [3.485, 7.848, 18.239], [3.302, 3.453, 14.788], [0.898, 7.804, 19.018], [0.271, 4.386, 16.18], [1.789, 1.254, 17.933], [5.079, 10.204, 15.188], [8.843, 3.112, 19.067], [8.916, 8.182, 16.256], [3.679, 7.318, 14.543], [5.587, 1.151, 14.166], [1.827, 5.386, 16.176], [0.208, 5.087, 17.921], [3.625, 2.597, 17.58], [7.138, 9.429, 15.749], [5.426, 6.542, 13.694], [3.615, 3.901, 19.49], [3.574, 1.183, 13.212], [3.597, 8.918, 16.148], [0.544, 4.639, 14.119], [9.068, 2.747, 14.002]]}, "notes_on_the_results": {"known_limit": "Where our DFT code holds a lanthanide's 4f shell in the core, it uses pslibrary's PAW files with an added f projector. That projector was set by agreement with VASP, so a repeat in VASP isn't wholly independent. "}, "run_times": ["melt and quench of 2 cells with the learned potential PET-MAD, 64 runs (165 atoms): 2,099 to 6,058 s each on 4 vCPUs (AMD EPYC, Intel Xeon).", "r²SCAN relaxation in our DFT code, 128 runs (165 atoms): 140 to 911 s each on 16 vCPUs (AMD EPYC, Intel Xeon).", "HSE06 single point in our DFT code, 4 runs (165 atoms): 481 to 736 s each on 16 vCPUs (AMD EPYC)."]}